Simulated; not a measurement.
{"formula": "RbBr", "space_group": "Fm-3m", "property": "an insulator's gap by self-consistent GW, with excitons in the screening", "method": {"name": "QSGW with the vertex, starting from the crystal as relaxed in r²SCAN+rVV10", "program": "VASP 6.6.1; our DFT code", "as_run": ["QSGW with the vertex, by VASP on top of our DFT code's G₀W₀, on the structure that r²SCAN+rVV10 relaxed in our DFT code, without spin–orbit coupling or phonons. Starting from HSE06, the levels and orbitals are iterated in both G and the screening, first plainly and then with the attraction between electrons and holes in the screening."], "by_quantity": ["band gap, least direct gap: QSGW with the vertex"], "in_general": "Quasiparticle self-consistent GW, with a vertex that adds the attraction between electrons and holes to its screening, and so removes most of plain QSGW's excess. A like method missed measured gaps by 0.3 eV on average over 101 crystals (Großmann and colleagues, 2025). Spin–orbit coupling and phonons, which both narrow gaps, are left out. Our DFT code calculates the first step and VASP the further cycles. Our own scripts extrapolate the first step in plane waves and k-points, add the cycles' change, corrected for their coarse mesh, and interpolate onto denser bands.", "caveats": ["The vertex's step is from 16 k-points, with 8 filled bands and 78 empty ones. The numerical error is about ±0.21 eV, its largest part from the vertex's bands and cycles."]}, "notes": ["QSGW with the vertex, by VASP on top of our DFT code's G₀W₀, on the structure that r²SCAN+rVV10 relaxed in our DFT code, without spin–orbit coupling or phonons. Starting from HSE06, the levels and orbitals are iterated in both G and the screening, first plainly and then with the attraction between electrons and holes in the screening.", "The attraction between electrons and holes makes the electrons screen more strongly, and that is what narrows the gap."], "values": {"band_gap_by_QSGW_with_the_vertex_in_eV": 7.63, "least_direct_gap_by_QSGW_with_the_vertex_in_eV": 7.63}, "structure": {"cell": {"a": 6.847}, "sites": [["Rb", "4a", 0, 0, 0], ["Br", "4b", 0.5, 0.5, 0.5]], "relaxed_in": "r²SCAN+rVV10", "starting_structure": "a measured one from the Crystallography Open Database"}, "notes_on_the_results": {"notes": ["Band gap by QSGW with the vertex: 7.63 eV, direct, at Γ.", "Between the two edge states HSE06 gives a gap of 5.53 eV, one step of GW from it gives 7.64, QSGW gives 8.55 and QSGW with the vertex gives 7.63."], "on_the_method": {"uncertainty_of_the_calculation": {"band gap": "0.21 eV"}}}, "run_times": {"this_calculation": ["Our DFT code, G₀W₀@HSE06 quasiparticle energies with their ground state, 2 runs (2 atoms, 190 bands, 100 eV screening cutoff): 20 s (3×3×3 k-mesh) and 30 s (4×4×4 k-mesh) on 4 vCPUs (Intel Xeon).", "Our DFT code, G₀W₀@r²SCAN quasiparticle energies with their ground state, 4 runs (2 atoms, 2×2×2 k-mesh): from 3 s (190 bands, 100 eV screening cutoff) to 7.5 min (1,471 bands, 400 eV screening cutoff) on 4 vCPUs (Intel Xeon), summing to 8.2 min.", "Our DFT code, r²SCAN+rVV10 single point with band energies (2 atoms, 5×5×5 k-mesh, bands at 7 k-points): 2 s on 4 vCPUs (Intel Xeon)."]}}